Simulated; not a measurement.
{"formula": "C12H14CuN4O5", "space_group": "C2", "property": "band gap", "method": {"name": "HSE06, without phonons or spin–orbit coupling", "program": "dft", "known_error": "In our tests on nine magnetic oxides of copper, HSE06's gap was always wider than the measured one, by 1.4 eV on average."}, "notes": ["Whether the gap is direct is judged in the zone of the magnetic cell, which is twice as large as the crystal's primitive cell and folds its bands.", "Excitations within a partly filled d shell can absorb light far below this gap.", "The remaining notes are on the crystal's structure and ground state.", "r²SCAN binds monovalent Cu in oxides too weakly against divalent Cu and the metal, by about 0.1 eV for each Cu atom in our test against measurement. So it makes Cu₂O unstable against CuO and Cu, though the real one is stable.", "r²SCAN+rVV10 can choose the wrong magnetic order, or give one to a crystal that really has none."], "values": {"band_gap_eV": 3.4, "gap_type": "direct", "least_direct_gap_eV": 3.4, "sizes_of_the_largest_moments_within_atomic_spheres_μB": {"Cu": 0.74}}, "structure": {"cell": {"a": 16.596, "b": 6.108, "c": 6.791, "beta": 107.47}, "sites": [["Cu", "2a", 0, 0.0114, 0], ["C", "4c", 0.0052, 0.8362, 0.3897], ["C", "4c", 0.1588, 0.7835, 0.0741], ["C", "4c", 0.1732, 0.1149, 0.2432], ["C", "4c", 0.2029, 0.3912, 0.7129], ["C", "4c", 0.2416, 0.5832, 0.6679], ["C", "4c", 0.2432, 0.7377, 0.156], ["O", "2a", 0, 0.3767, 0], ["O", "4c", 0.0122, 0.012, 0.7129], ["O", "4c", 0.0286, 0.6616, 0.3305], ["N", "4c", 0.1197, 0.3572, 0.6368], ["N", "4c", 0.1228, 0.9699, 0.1138], ["H", "4c", 0.0082, 0.4734, 0.1185], ["H", "4c", 0.0826, 0.4661, 0.5364], ["H", "4c", 0.0916, 0.2222, 0.673], ["H", "4c", 0.1171, 0.6672, 0.972], ["H", "4c", 0.1427, 0.2625, 0.2731], ["H", "4c", 0.2042, 0.7073, 0.5667], ["H", "4c", 0.2319, 0.0846, 0.8814]], "relaxed_in": "r²SCAN+rVV10", "starting_structure": "a measured one from the Crystallography Open Database"}, "ground_state": {"method": "r²SCAN+rVV10", "program": "dft", "energy_above_hull_meV_per_atom": 169, "band_gap_eV": 1.82, "magnetic_order": "antiferromagnetic"}, "run_times": {"this_property": ["HSE06 single point with band energies (72 atoms, 15 k-points, bands at 5 k-points, spin-polarised): 1.7 min on 32 vCPUs (AMD EPYC)."]}}